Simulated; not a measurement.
{"film": "amorphous Ga–Zn oxide (Ga:Zn = 1:1)", "defect": "one H in an oxygen vacancy", "series": "Single H atoms in oxygen vacancies in amorphous Ga–Zn oxide (Ga:Zn = 1:1), from site to site", "method": "Plane-wave PAW DFT in our DFT code, at the one k-point (¼, ¼, ¼) and at the film's own fixed lattice. r²SCAN found the structures, with the middle of a smooth cutoff at 330 eV in the searches and then at 540 eV. HSE06, DD-PBE0 and HISS are single points at those structures, at 510 eV. DD-PBE0 has 1/ε∞ = 0.306 of exact exchange, by the film's calculated ε∞, and HISS is a double range-separated hybrid. An even number of electrons was relaxed without spin, and then tested for a lower magnetic state in r²SCAN, but in the hybrids only at saddles with a narrow gap. \"HSE06, relaxed\" is no single point, but has each structure converged again in HSE06. At each charge DFT relaxed starting structures about the site, and for a full shell that stayed there a learned potential proposed more. The lowest form at the site was taken, which needn't be the lowest in the cell. Where hops were searched, it then settled, step by step, into any lower minimum that it reaches with its electrons kept, either over less than 0.2 eV or, if that minimum is no hop away, by a way no higher than its lowest hop. Values are for the settled form unless they say otherwise. Only forms with the H on metal were searched, and a hydroxyl beside trapped electrons may lie lower. Further electrons count as the defect's if a metal within 4.2 Å of the H has a good share of them, so their trap may be a new bond beside it. Some starts at −1 moved metals or an O by 1 to 3 Å to make room for one, and how fast such a form arises is unknown. The learned potential followed up only the first round of those starts, and only where that gave a new or lower form. A formation energy has the Fermi level at the conduction edge, counts O from ½O₂ and H from ½H₂ at rest, and has Kumagai and Oba's correction for a charge's images. A level (q/q′) is the Fermi level at which those charges tie. Levels are counted from the same method's conduction edge in the perfect cell, with its atoms at rest, so a negative one is in the gap and a positive one in the band. That edge is at Γ, from a 2×2×2 mesh. Electrons that spread over more than a quarter of the atoms are the band's, and give no value. Atoms' shares and charges, lengths and harmonic wavenumbers are r²SCAN's. A free energy adds the ideal gas and three modes for each atom that comes or goes, and no other change in the film's vibrations or edges. To see whether the glass itself had relaxed, each full shell's form was undone, with any missing O put back in the best of up to 25 holes. A form one hop away wasn't, and may include such a gain. It's the end of one of the lowest few hops, and others may end lower. In, Ga and Zn count as bonded to O within 2.65, 2.35 and 2.5 Å, and to H within 2.45, 2.2 and 2.25. A bond to O is broken or made if it passes that by 0.15 Å on both sides. Coordinates are in Å from the O, the vacant site, the H or the middle of two H.", "film's_making": "The film is modelled by 8 cubic, periodic and stoichiometric cells of 162 atoms, with no surface and no hydrogen of their own. A learned potential cooled each from a melt, at 10 K/ps from 1,900 to 700 K, at no pressure. r²SCAN relaxed the cells to zero pressure, though a cube keeps a shear stress of about 1 GPa, and aged them: it put a vacancy (neutral, and +2) or a proton at each O, or a hydride beside each metal atom, relaxed, undid that and relaxed again, and kept any form that was over 0.04 eV lower with no O–O or metal–metal bond. A wider search can still find lower ones. A sputtered or ALD film isn't made so, and its structure may differ.", "known_errors": "At 34 sites r²SCAN's search was repeated with twice the effort and another seed. Of their 60 forms, 49 kept their energy within 0.05 eV. Seven came out lower, by up to 0.4 eV (about 30% of r²SCAN's gap), and four higher, by up to 0.75. Forms in five compositions were relaxed again in cells eight times as large, in r²SCAN at the lower cutoff and with no new search. Some bare vacancies then gave their electrons to the band, and fell by 0.4 to 1.5 eV (30% of r²SCAN's gap or more), so the small cell can hold forms that a film wouldn't. They were all three neutral ones whose filled level lay within 0.3 eV of the conduction edge, three of 13 from there to 0.7, and seven of nine at +1 within 0.6, but none of 13 deeper forms. With electrons kept at the defect, 39 levels moved by 0.05 eV (root mean square; 4% of that gap), and 81 formation energies by 0.06, but 20 others, in which more than five atoms move over 0.5 Å, by 0.18 (15%). At the same structures, 16 r²SCAN levels differed in VASP by 0.04 eV, and 40 formation energies by 0.07 (root mean squares; 3 and 5% of the gap). From each method's conduction edge, 29 levels lay on average 0.57 eV higher in r²SCAN than in the RPA with G₀W₀'s edge, and 0.40 higher in HSE06 (19 and 14% of G₀W₀'s gap). DD-PBE0's and HISS's differed from the RPA's by 2 and 5% of it (root mean squares), though their gaps are 17% wider. Those tests were made before starts that rearrange the film were added at −1. With about twice the starts, that form's energy then stayed within 0.05 eV at 11 of 16 sites, fell at two, by up to 0.7 eV (about half of r²SCAN's gap), and rose at three, by up to 0.5. In cells eight times as large, 20 forms with two electrons trapped beside one H were relaxed again too. Five of the nine whose filled level lay over r²SCAN's conduction edge or within 0.3 eV of it gave them to the band, but none of 11 deeper ones. With their electrons kept, their levels moved by 0.05 eV (root mean square; 3% of r²SCAN's gap). ", "lab_check": "We found no measured thermodynamic level or formation energy of this defect in an amorphous film, so those and their trends with composition are unchecked. In crystalline ZnO, r²SCAN makes H on an O site a shallow donor, as is observed. Five of hydrogen's harmonic wavenumbers in crystalline ZnO and In₂O₃ were 5.3% from measured ones in r²SCAN (root mean square, with the stretches' anharmonicity taken out), which just misses our bar of 5%. This defect's two were 8% low and 5% high. HSE06's gap of amorphous InGaZnO₄ is 21% under measured ones, and DD-PBE0's and HISS's are 8 to 9% over.", "cell": {"atoms": "Ga36 Zn36 O90", "side_Å": 12.61, "film's_density_g/cm³": 5.17}, "site": "cell 1, site 138 (Ga2Zn2), an O that was chosen at random, apart from its cell's others", "that_O_in_the_perfect_film": {"its_metals_(and_how_many_O_each_has)": "Ga at 1.92 Å (4 O), Ga at 1.96 Å (4 O), Zn at 2.00 Å (4 O), Zn at 2.21 Å (4 O)", "Bader_charge_e": -1.32, "electron's_potential_energy_over_the_mean_at_O_eV": -0.34, "atoms_within_3.5_Å_xyz": "O 0.00 0.00 0.00; Ga 0.65 1.45 -1.08; Ga -1.58 0.54 1.01; Zn -1.11 -1.00 -1.33; Zn 0.52 -1.09 1.85; O -2.69 0.09 -0.34; O 2.03 1.88 0.05; O -1.28 -0.54 2.47; O -0.72 2.55 -1.52; O -1.36 -2.70 -0.48; Zn 3.01 0.20 0.71; O -1.47 2.24 1.60; O 1.06 0.94 -2.83; O 2.10 -0.13 2.45; O 1.03 -2.93 1.52"}, "cell's_gap_eV": {"r²SCAN": 1.7, "HSE06": 2.92, "DD-PBE0": 4.19, "HISS": 3.87, "HSE06, relaxed": 2.95}, "calculated_static_permittivity_in_the_correction": 10.8, "charges": [{"charge": "+1", "starting_structures": "29", "hydrogen_is": "H on metal", "hydrogen": [{"nearest_O_Å": 2.795, "its_metals": "Zn at 1.68 Å (3 O), Zn at 1.75 Å (3 O)", "Bader_charge_e": -0.44}], "from_the_chosen_site_Å": 0.39, "film's_change": {"furthest_move": "Ga by 1.26 Å", "move_over_0.5_Å": "2 Ga and 3 O", "bonds_made": "2 Ga–O"}, "atoms_within_3.5_Å_xyz": "H 0.00 0.00 0.00; Zn -1.28 -0.38 -1.02; Zn 0.07 -0.64 1.62; O -1.55 -2.27 -0.49; O 1.77 2.29 0.00; Zn 2.78 0.57 0.63; O 1.77 0.22 2.31; O -2.91 0.59 -0.27; O -1.80 -0.15 2.41; O 0.77 -2.53 1.53; Ga 0.84 2.81 -1.49; O -1.36 -0.11 -3.09; O -0.97 2.85 -1.66; Ga -2.93 1.01 1.51; O 3.20 -0.12 -1.32", "H's_wavenumbers_cm⁻¹": [1438, 997, 556], "formation_energy_eV": {"r²SCAN": 3.85, "HSE06": 4.06, "DD-PBE0": 4.71, "HISS": 4.94, "HSE06, relaxed": 4.07}, "of_which_the_images'_correction_in_r²SCAN_eV": 0.11, "to_add_for_a_free_energy_eV": {"for its H, against 0.05 bar of H₂": {"100 °C": 0.3}, "note": "Those two gases can't be in equilibrium together. In H₂, water sets a far lower potential for O, which wasn't calculated."}}, {"charge": "0", "starting_structures": "12, of which 1 gave electrons to the conduction band", "hydrogen_is": "H on metal", "hydrogen": [{"nearest_O_Å": 2.589, "its_metals": "Zn at 1.69 Å (3 O), Ga at 1.70 Å (3 O)", "Bader_charge_e": -0.47}], "trapped_electrons": {"of_the_highest_filled_level": "Ga with 3 O has 28% (and gains 0.41 e)"}, "from_the_chosen_site_Å": 0.78, "film's_change": {"furthest_move": "Ga by 0.90 Å", "move_over_0.5_Å": "1 Ga"}, "trapped_electrons'_Kohn–Sham_level_eV": {"r²SCAN": 0.06, "HSE06": -0.31, "DD-PBE0": -1.3, "HISS": -0.69, "HSE06, relaxed": -0.56}, "formation_energy_eV": {"r²SCAN": 4.61, "HSE06": 4.63, "DD-PBE0": 4.77, "HISS": 5.1, "HSE06, relaxed": 4.61}}, {"charge": "−1", "starting_structures": "130, of which 30 gave electrons to the conduction band, 3 trapped their charge elsewhere in the film and 10 went to another place or bonding", "hydrogen_is": "H on metal", "hydrogen": [{"nearest_O_Å": 2.492, "its_metals": "Ga at 1.70 Å (3 O), Zn at 1.82 Å (3 O)", "Bader_charge_e": -0.49}], "trapped_electrons": {"of_the_highest_filled_level": "Ga with 3 O has 25% (and gains 0.91 e), Zn with 3 O has 18% (and gains 0.33 e)", "closest_of_those_metals": "Ga–Zn at 2.37 Å, against 3.21 in the perfect film"}, "from_the_chosen_site_Å": 0.62, "film's_change": {"furthest_move": "O by 2.12 Å", "move_over_0.5_Å": "3 O, 3 Zn and 1 Ga", "bonds_broken": "1 Ga–O and 2 Zn–O", "bonds_made": "2 Ga–O and 3 Zn–O"}, "atoms_within_3.5_Å_xyz": "H 0.00 0.00 0.00; Ga -1.50 0.62 0.50; Zn 0.44 -0.96 1.48; Zn -0.85 -0.84 -2.00; O -1.39 -0.40 2.03; O 0.82 0.24 -2.48; O -2.47 0.20 -0.98; Ga 0.37 2.02 -1.76; O 2.08 0.01 1.89; O -1.52 2.35 1.01; O 2.07 2.03 -0.72; O -1.33 -2.47 -1.12; O 0.99 -2.75 0.96; Zn 3.07 0.29 0.21", "H's_wavenumbers_cm⁻¹": [1433, 1156, 649], "trapped_electrons'_Kohn–Sham_level_eV": {"r²SCAN": -0.81, "HSE06": -1.6, "DD-PBE0": -2.74, "HISS": -2.25, "HSE06, relaxed": -1.58}, "formation_energy_eV": {"r²SCAN": 4.51, "HSE06": 4.12, "DD-PBE0": 3.69, "HISS": 4.08, "HSE06, relaxed": 4.11}, "of_which_the_images'_correction_in_r²SCAN_eV": 0.09, "to_add_for_a_free_energy_eV": {"note": "Those two gases can't be in equilibrium together. In H₂, water sets a far lower potential for O, which wasn't calculated."}}], "level_(+1/−1)_from_the_conduction_edge_eV": {"r²SCAN": 0.33, "HSE06": 0.03, "DD-PBE0": -0.51, "HISS": -0.43, "HSE06, relaxed": 0.02}, "stable_charge_at_the_conduction_edge,_before_any_hop": {"r²SCAN": "+1", "HSE06": "+1", "DD-PBE0": "−1", "HISS": "−1", "HSE06, relaxed": "+1"}, "those_methods_agree_on_it": false, "formation_energy_of_this_site's_vacancy_with_no_H,_before_any_settling_elsewhere,_by_charge_eV": {"+2": {"r²SCAN": 4.81, "HSE06": 5.21, "DD-PBE0": 6.35, "HISS": 6.36, "HSE06, relaxed": 5.24}, "0": {"r²SCAN": 4.47, "HSE06": 4.34, "DD-PBE0": 4.48, "HISS": 4.82, "HSE06, relaxed": 4.34}}, "energy_of_filling_it_from_H₂,_for_each_H,_with_electrons_at_the_conduction_edge_eV": {"from charge 0 to +1": {"r²SCAN": -0.62, "HSE06": -0.29, "DD-PBE0": 0.23, "HISS": 0.13, "HSE06, relaxed": -0.27}, "from charge +2 to +1": {"r²SCAN": -0.96, "HSE06": -1.16, "DD-PBE0": -1.65, "HISS": -1.42, "HSE06, relaxed": -1.17}}, "notes": ["At charge +1, the film doesn't go back once the defect is undone, but in r²SCAN stays 0.47 eV over where it began.", "At charge 0, in r²SCAN, HSE06 and relaxed HSE06, the highest filled level lies over the conduction edge or within 0.6 eV of it, so in a larger cell the band may take its electrons.", "At charge −1, a start in which the vacancy or its H went to another place or bonding lay 0.3 eV lower in the search.", "At charge −1, the film doesn't go back once the defect is undone, but in r²SCAN stays 0.80 eV over where it began."], "note_on_the_runs": "A run of rough relaxations has up to four, with the time of all and the steps of the longest.", "run_times": ["rough r²SCAN relaxations of a search, in our DFT code, 88 runs (162 atoms): 52 to 2,799 s each on 4 vCPUs (AMD EPYC, AMD EPYC 9755, Intel Xeon).", "relaxations with a learned potential, and not DFT, 3 runs (162 atoms): 4 to 6 s each on one shared H100.", "r²SCAN relaxation and single point, in our DFT code, 7 runs (162 atoms): 160 to 732 s each on 8 vCPUs (AMD EPYC, AMD EPYC 9755, Intel Xeon).", "single points in HSE06, DD-PBE0, HISS, with the search for lower states, in our DFT code, 5 runs (162 atoms): 38 to 117 s each on one H100.", "HSE06 relaxation and single point, in our DFT code, 5 runs (162 atoms): 20 to 60 s each on one H100.", "r²SCAN force constants by finite differences, in our DFT code, 3 runs (162 atoms): 166 to 274 s each on 8 vCPUs (AMD EPYC, AMD EPYC 9755).", "the molecule O₂ in each method, in our DFT code (2 atoms): 79 s on one H200.", "the molecule H₂ in each method, in our DFT code (2 atoms): 50 s on one H200.", "single points in r²SCAN, HSE06, DD-PBE0, HISS, with the search for lower states, in our DFT code (162 atoms): 133 s on one H100.", "single points in HSE06, with the search for lower states, in our DFT code (162 atoms): 36 s on one H100."]}